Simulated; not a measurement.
{"formula": "HfC", "space_group": "Fm-3m", "property": "pair of antisites", "of": {"defect": "C and Hf on each other's sites", "ends_as": "another defect, in which an exchanged atom lies far from the site that it was given", "charge": 0}, "method": {"name": "r²SCAN supercell, relaxed in a fixed cell", "program": "dft", "known_error": "It wasn't checked against measurement; in seven tests a larger cell changed it by up to 0.34 eV, and may change it by more where the two atoms aren't neighbours or leave their sites."}, "notes": ["Two nearby atoms of unlike elements, from among C and Hf, were exchanged in a supercell of 54 atoms that repeats every 9.8 Å, and all atoms were relaxed in the fixed cell.", "The values leave out spin–orbit coupling."], "caution": "Some of these results are doubtful; see the notes after them.", "values": {"energy_to_exchange_two_nearby_atoms_eV": 18.98}, "structure": {"cell": {"a": 4.641}, "sites": [["Hf", "4a", 0, 0, 0], ["C", "4b", 0.5, 0.5, 0.5]], "relaxed_in": "r²SCAN", "starting_structure": "a calculated one from the Materials Project"}, "ground_state": {"method": "r²SCAN", "program": "dft", "energy_above_hull_meV_per_atom": 0, "magnetic_order": "none"}, "notes_on_the_results": {"notes": ["The cheapest pair that stays exchanged is C–Hf (4.02 Å), whose exchange takes 18.98 eV.", "The exchanged C ends 1.3 Å from the site that it was given, so the energy is that of what the swap turns into, and not of a plain pair of antisites. The distances that shorten by 0.4 Å or more, to under 3.6 Å, are 2 Hf–Hf from 3.28 to 2.86 Å, 1 Hf–Hf from 4.02 to 3.03 Å, 2 C–C from 2.32 to 1.35 Å, 1 C–Hf from 3.28 to 2.28 Å, 3 C–Hf from 3.28 to 2.40 Å, 1 Hf–Hf from 4.02 to 3.49 Å and 3 more, which may include new bonds. Besides, 1 C and 1 Hf move by 1.0 to 1.3 Å.", "A learned potential (PET-OMat) gave DFT its first guess. It also pushed the atoms around this pair to look for other minima, and the lowest that it reached in that way led DFT to the form that counts. Also relaxed: C–Hf (4.02 Å) from its first guess, 0.34 eV higher. C–Hf (2.32 Å) doesn't count, since on relaxing one of the two atoms goes back to its own site."]}, "run_times": {"this_property": ["The learned potential PET-OMat, relaxations of a supercell with an antisite pair, 2 runs (54 atoms, 1 defect position): 26 to 33 s each on 16 vCPUs.", "r²SCAN relaxation in a fixed cell, 4 runs (54 atoms, 3×3×3 k-mesh): from 2.0 min to 12 min (both of those: 6 steps) on 16 vCPUs (AMD EPYC), summing to 30 min.", "r²SCAN single point, 2 runs (2 atoms): 1 s (9×9×9 k-mesh) and 2 s (18×18×18 k-mesh) on 4 vCPUs (AMD EPYC).", "r²SCAN single point (54 atoms, 6×6×6 k-mesh): 21 min on 16 vCPUs (Intel Xeon).", "Together these used 14 vCPU-hours.", "Its runs, timed or not, include those on the perfect crystal."]}}